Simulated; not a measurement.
{"formula": "AgNi2VS4", "space_group": "P-42m", "property": "electronic permittivity and Born charges", "method": {"name": "HSE06 perturbation theory, with the ions held, on the structure from r²SCAN, in its magnetic order", "program": "dft", "known_error": "In our tests of HSE06 on 15 magnetic insulators, beside four in which it gave no value or didn't finish, the electronic permittivity was typically 6% from the measured one, and no crystal's mean error was much over 10%, except in two compounds of Eu, whose values were 20 and 51% too high."}, "notes": ["HSE06, or a U, can also open a gap in a crystal that is really a metal, and an insulator's response then doesn't apply to it.", "The indices and the reflectance, at normal incidence, hold well below the gap and above the vibrations, and the polarisability is by Clausius and Mossotti's relation. A single permittivity is a mean over directions, and the single index and the reflectance follow from the mean electronic permittivity. The principal indices are listed lowest first, and the birefringence is their spread.", "Tensors have x along a and y in the plane of a and b, and a Born tensor is that of the atom at its site's listed position, with a row for each direction of the field.", "The structure's stability wasn't tested in HSE06.", "The remaining notes are on the crystal's structure and ground state.", "Without a U, r²SCAN can turn an insulating sulfide or selenide with moments into a metal, as r²SCAN did GaV₄S₈ in our tests, though most such metals had no gap in HSE06 either.", "r²SCAN can give a metal moments that are too large, or that the real one lacks, and can choose the wrong order."], "caution": "Some of these results are doubtful; see the notes after them.", "structure": {"cell": {"a": 5.352, "c": 5.788}, "sites": [["Ag", "1a", 0, 0, 0], ["Ni", "2f", 0.5, 0, 0.5], ["V", "1c", 0, 0, 0.5], ["S", "4n", 0.2476, 0.2476, 0.2986]], "relaxed_in": "r²SCAN", "starting_structure": "a calculated one from the Open Quantum Materials Database"}, "values": {"electronic_permittivity": 10.3, "refractive_index": 3.21, "principal_refractive_indices": [2.328, 3.569, 3.569], "birefringence": 1.241, "reflectance_below_the_gap": 0.275, "electronic_polarisability_Å3_per_formula_unit": 29.9, "electronic_permittivity_tensor": [[12.7, 0, 0], [0, 12.7, 0], [0, 0, 5.42]], "born_charges_e": [{"site": "Ag", "mean": 0.21, "tensor": [[-0.02, 0, 0], [0, -0.02, 0], [0, 0, 0.66]]}, {"site": "Ni", "mean": -2.2, "tensor": [[-6.57, 0, 0], [0, -0.38, 0], [0, 0, 0.36]]}, {"site": "V", "mean": 4.77, "tensor": [[6.49, 0, 0], [0, 6.49, 0], [0, 0, 1.34]]}, {"site": "S", "mean": -0.15, "tensor": [[0.12, -0.43, 0.18], [-0.43, 0.12, 0.18], [0.36, 0.36, -0.68]]}]}, "ground_state": {"method": "r²SCAN", "program": "dft", "energy_above_hull_meV_per_atom": 27, "magnetic_order": "antiferromagnetic"}, "notes_on_the_results": {"notes": ["The crystal has no gap in r²SCAN, and a separate run found one of 1.45 eV in HSE06.", "Where the gap without exact exchange is narrow or closed, as it is here, HSE06's electronic permittivity can be far off."]}, "run_times": {"this_property": ["HSE06 single point (16 atoms, 32 k-points, spin-polarised): 2.0 min on 16 vCPUs (Intel Xeon).", "HSE06 DFPT permittivity and Born charges with their ground state (16 atoms, 32 k-points, further k-points of its own for the field's response, spin-polarised): 8.8 min on 32 vCPUs (Intel Xeon).", "Together these used 5.3 vCPU-hours."]}}